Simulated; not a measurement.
{"material": "amorphous SiO₂/largely crystalline HfO₂ with an oxide layer of 75% Ti and 25% Y", "family": "dipole layers between amorphous silica and largely crystalline hafnia", "design": {"dopant": "Ti", "codopant": "Y", "share": 25}, "added_cations_1e14_per_cm2": {"Ti": 5.44, "Y": 1.81}, "method": "Learned potentials made this structure. NEP89 quenched the two films, and PET-MAD relaxed them, and then, with every mass set to 25 u, melted the middle of the stack at 5000 K, held it at 3200 K for 4.5 ps, cooled it to 1400 K in 9 ps and then to 100 K, and relaxed it. r²SCAN at 500 eV (PAW, Γ point, dipole correction) then relaxed it for up to 12 steps, towards 0.12 eV/Å. Atoms tagged 0 stayed where the potentials put them, and those tagged 2 moved as one body. The undoped stacks' and crystalline oxides' values were calculated beforehand in the DFT code, with the same PAW files. A threshold shift is the vacuum step of a blank, which is the same stack with a layer of HfO₂, less this stack's.", "check_against_measurements": "This method missed its check: for six elements, differences between mean shifts were 0.32 V off, where 0.25 was allowed and predicting no change gives 0.44. That supports a large change's direction, and not its size. The other quantities are unchecked. Measured with Ti alone, in other stacks: about +0.25 V for 1 nm of its oxide (Maeng et al., Applied Physics Letters 96, 082905, 2010). Measured with Y alone, in other stacks: −0.14 V for 0.1 nm of its oxide, and −0.22 V for 0.7 nm (Zheng et al., IEEE Transactions on Electron Devices, 2022).", "limits": "There is no silicon channel, gate metal or fixed charge, and the layer was put at the interface by hand. The potentials have no explicit long-range electrostatics. PET-MAD's energies favour large dipoles more than r²SCAN's do, so it probably exaggerates differences between layers. The slab's free faces can set its gap. The melt's height is fixed by an assumed volume for each oxide, which the added thickness mostly repeats.", "note": "This is one small glass. Its step scatters from glass to glass by 0.6 to 1.2 V, depending on the layer, so only the mean of many is a prediction. A state's shares are as the DFT code divides it among the atoms, and another division would give other shares.", "zero_of_the_shifts": "The blank only adds HfO₂ to HfO₂, which should shift nothing, yet its vacuum step lies 0.26 ± 0.05 V from that of the stack with no layer, for an unknown cause. So the zero of these shifts is unsure by about that much, and those from the blank were mostly more negative than the measured ones. This layer's mean shift is negative from the blank and positive from the stack with no layer, so the calculation doesn't show which way it moves a threshold.", "threshold_shift_of_all_cells_V": {"mean": -0.105, "standard_error": 0.063, "cells": 127, "mean_from_the_stack_with_no_layer": 0.158}, "r2SCAN": {"vacuum_step_hafnia_less_silica_eV": 0.501, "slab_gap_eV": 3.037, "highest_filled_state_shares": {"O": 0.94, "Si": 0.0, "Hf": 0.06, "Y": 0.01, "Ti": 0.0}, "lowest_empty_state_shares": {"O": 0.2, "Si": 0.0, "Hf": 0.03, "Y": 0.0, "Ti": 0.77}, "threshold_shift_V": -2.325, "largest_force_left_eV_per_angstrom": 0.113, "dopants": {"Ti": {"effective_coordination_number": 4.16, "oxygen_bond_angstrom": 1.854, "share_of_its_oxygens_on_Si": 0.0, "share_of_its_oxygens_on_Hf": 0.71}, "Y": {"effective_coordination_number": 6.69, "oxygen_bond_angstrom": 2.344, "share_of_its_oxygens_on_Si": 0.0, "share_of_its_oxygens_on_Hf": 0.71}}, "Si_O_Si_bridges": 48, "oxygens_on_one_Si": 0, "O_O_bonds": 0}, "structure_from_the_learned_potentials": {"cell_angstrom": [10.5, 10.5, 29.0], "elements": "O Si O O O O O O Si Si O O O Si O O O Si O O Si O O O Si Si O Si Si Si Si O O O O O O Si Si O Si O Si O O O O O Si Si O O O Si O O O Si O O Si O Si O O Si Si O O O O O Hf O O O Hf O O O O O O O O O Hf O Hf O O O O O O O Hf O O O O O Hf O Hf O O O Hf O Hf Hf Hf O O O Hf O Hf Hf O O O Hf Hf O Hf O Hf O O Hf O O O Hf O Hf Hf Hf O Hf O O Y O O Ti O O O Ti Ti Ti Ti Y O O O O O O O O O O Ti", "tags": "11000011000111110101000110110001100010001001010111000100100101010110100021211122221122221212212211122111121222221212111121122122212211111212211111111111111111111111111", "positions_angstrom": [[10.462, 4.107, 11.991], [0.744, 1.169, 9.231], [7.84, 9.416, 5.674], [8.157, 5.403, 7.463], [1.144, 0.239, 5.921], [3.814, 4.537, 5.661], [6.708, 8.803, 10.254], [6.776, 0.952, 9.717], [5.002, 1.686, 6.196], [2.759, 5.348, 6.624], [5.724, 2.92, 5.45], [4.713, 1.654, 12.229], [4.562, 10.283, 10.167], [4.411, 0.006, 11.779], [7.715, 5.002, 11.659], [6.107, 6.989, 12.127], [7.448, 3.324, 8.972], [9.351, 5.192, 11.372], [1.737, 1.59, 8.043], [2.922, 10.177, 12.333], [8.158, 5.497, 5.836], [0.932, 2.723, 5.723], [3.029, 6.828, 6.042], [9.384, 5.042, 9.759], [9.668, 8.292, 11.735], [9.995, 9.21, 8.726], [9.725, 8.557, 10.154], [1.01, 2.912, 11.552], [6.322, 9.556, 6.24], [4.019, 7.942, 6.658], [8.679, 4.283, 8.514], [5.521, 5.699, 9.943], [9.836, 6.668, 11.902], [1.177, 5.092, 6.523], [6.14, 9.698, 7.858], [0.122, 8.522, 5.678], [0.542, 1.75, 15.311], [4.744, 5.787, 8.52], [5.435, 4.437, 5.905], [9.903, 0.354, 8.776], [6.153, 5.5, 11.453], [5.652, 0.36, 5.58], [0.051, 3.935, 6.301], [5.144, 4.35, 12.099], [9.838, 3.474, 7.695], [4.934, 2.923, 9.98], [8.956, 8.503, 7.714], [1.465, 0.13, 10.272], [1.373, 10.497, 11.882], [6.176, 2.33, 9.085], [4.578, 7.365, 8.095], [5.369, 8.294, 5.826], [9.338, 4.465, 5.347], [6.653, 8.506, 11.859], [8.583, 6.984, 5.436], [2.973, 9.179, 6.568], [0.478, 2.524, 10.073], [1.333, 9.26, 6.525], [5.412, 1.902, 7.742], [2.652, 3.301, 11.526], [9.041, 8.372, 6.092], [5.594, 9.616, 12.464], [1.845, 1.586, 6.423], [8.2, 8.666, 12.377], [5.596, 4.886, 7.467], [4.281, 3.118, 11.444], [6.037, 10.024, 9.428], [3.397, 1.702, 6.014], [0.334, 9.304, 12.347], [3.217, 5.222, 8.207], [0.969, 8.95, 8.081], [6.674, 5.241, 5.206], [6.488, 7.722, 23.367], [4.098, 5.96, 20.002], [10.444, 5.983, 23.741], [4.18, 8.039, 18.076], [8.007, 9.48, 18.524], [9.326, 4.276, 18.105], [2.386, 9.48, 23.788], [5.19, 9.471, 23.737], [2.704, 4.224, 21.964], [10.485, 4.235, 21.777], [3.982, 9.503, 20.172], [5.04, 0.663, 15.009], [2.386, 5.974, 23.782], [7.96, 0.725, 21.976], [6.486, 0.722, 23.364], [7.632, 9.476, 23.794], [0.221, 4.292, 19.62], [10.491, 0.726, 21.78], [6.551, 9.431, 19.957], [10.436, 2.487, 23.731], [2.71, 0.724, 21.973], [1.256, 9.419, 19.863], [5.241, 7.716, 21.779], [7.963, 7.729, 21.983], [2.746, 9.414, 18.489], [1.358, 2.444, 19.815], [9.344, 2.495, 20.069], [5.234, 4.221, 21.771], [2.38, 2.478, 23.783], [3.063, 9.737, 16.291], [5.432, 0.639, 19.693], [9.184, 0.76, 18.079], [5.086, 9.872, 16.445], [10.493, 7.74, 21.788], [0.944, 1.501, 12.416], [7.957, 4.23, 21.971], [3.824, 5.973, 22.254], [7.627, 2.476, 23.782], [9.075, 5.979, 22.267], [1.236, 4.228, 23.361], [2.871, 2.424, 18.419], [5.239, 0.718, 21.776], [6.651, 3.953, 17.88], [5.189, 5.967, 23.733], [5.515, 7.544, 19.672], [6.519, 0.288, 17.73], [0.316, 7.508, 19.718], [7.14, 7.25, 16.181], [5.185, 2.474, 23.73], [2.609, 5.019, 15.683], [5.204, 6.128, 16.544], [1.242, 7.729, 23.371], [1.237, 0.728, 23.365], [1.465, 5.888, 19.417], [3.826, 9.475, 22.259], [7.632, 5.972, 23.792], [9.07, 2.48, 22.257], [1.446, 0.634, 17.96], [10.442, 9.487, 23.752], [3.821, 2.475, 22.253], [4.086, 2.448, 20.104], [7.336, 5.225, 15.63], [1.433, 3.874, 17.747], [8.114, 2.569, 18.393], [9.555, 5.959, 20.22], [6.482, 4.223, 23.359], [0.126, 0.713, 19.676], [9.079, 9.479, 22.271], [2.711, 7.727, 21.976], [5.476, 4.28, 19.649], [6.618, 2.321, 19.749], [9.22, 9.707, 20.181], [3.021, 6.036, 17.663], [8.44, 9.122, 16.37], [1.398, 7.869, 17.667], [10.186, 8.161, 16.614], [9.31, 6.696, 15.996], [2.798, 2.161, 16.293], [0.355, 9.695, 15.706], [9.001, 4.521, 16.236], [5.914, 1.832, 14.039], [1.572, 3.642, 15.913], [1.694, 0.564, 16.102], [9.072, 0.744, 15.557], [4.028, 0.627, 18.207], [4.164, 4.042, 17.98], [5.946, 8.518, 15.323], [10.427, 4.33, 15.257], [6.593, 5.888, 19.819], [6.82, 7.836, 18.016], [7.577, 1.325, 14.016], [8.411, 2.722, 16.324], [5.519, 3.353, 14.892], [9.484, 8.022, 18.331], [5.687, 4.437, 16.39]]}, "structure_after_r2SCAN": {"cell_angstrom": [10.5, 10.5, 29.0], "elements": "O Si O O O O O O Si Si O O O Si O O O Si O O Si O O O Si Si O Si Si Si Si O O O O O O Si Si O Si O Si O O O O O Si Si O O O Si O O O Si O O Si O Si O O Si Si O O O O O Hf O O O Hf O O O O O O O O O Hf O Hf O O O O O O O Hf O O O O O Hf O Hf O O O Hf O Hf Hf Hf O O O Hf O Hf Hf O O O Hf Hf O Hf O Hf O O Hf O O O Hf O Hf Hf Hf O Hf O O Y O O Ti O O O Ti Ti Ti Ti Y O O O O O O O O O O Ti", "tags": "11000011000111110101000110110001100010001001010111000100100101010110100021211122221122221212212211122111121222221212111121122122212211111212211111111111111111111111111", "positions_angstrom": [[10.454, 4.102, 11.981], [0.742, 1.17, 9.24], [7.84, 9.416, 5.674], [8.157, 5.403, 7.463], [1.144, 0.239, 5.921], [3.814, 4.537, 5.661], [6.693, 8.786, 10.239], [6.779, 0.941, 9.713], [5.002, 1.686, 6.196], [2.759, 5.348, 6.624], [5.724, 2.92, 5.45], [4.636, 1.617, 12.217], [4.548, 10.276, 10.148], [4.38, -0.024, 11.767], [7.705, 4.984, 11.649], [6.096, 6.972, 12.109], [7.448, 3.324, 8.972], [9.34, 5.184, 11.376], [1.737, 1.59, 8.043], [2.898, 10.12, 12.307], [8.158, 5.497, 5.836], [0.932, 2.723, 5.723], [3.029, 6.828, 6.042], [9.375, 5.04, 9.758], [9.653, 8.289, 11.729], [9.995, 9.21, 8.726], [9.724, 8.55, 10.144], [1.009, 2.912, 11.553], [6.322, 9.556, 6.24], [4.019, 7.942, 6.658], [8.679, 4.283, 8.514], [5.508, 5.68, 9.94], [9.819, 6.666, 11.886], [1.177, 5.092, 6.523], [6.14, 9.698, 7.858], [0.122, 8.522, 5.678], [0.159, 1.611, 15.353], [4.744, 5.787, 8.52], [5.435, 4.437, 5.905], [9.903, 0.354, 8.776], [6.141, 5.478, 11.457], [5.652, 0.36, 5.58], [0.051, 3.935, 6.301], [5.128, 4.336, 12.1], [9.838, 3.474, 7.695], [4.946, 2.905, 9.992], [8.956, 8.503, 7.714], [1.455, 0.129, 10.272], [1.361, 10.488, 11.887], [6.179, 2.321, 9.094], [4.578, 7.365, 8.095], [5.369, 8.294, 5.826], [9.338, 4.465, 5.347], [6.634, 8.488, 11.845], [8.583, 6.984, 5.436], [2.973, 9.179, 6.568], [0.47, 2.522, 10.073], [1.333, 9.26, 6.525], [5.412, 1.902, 7.742], [2.644, 3.306, 11.49], [9.041, 8.372, 6.092], [5.564, 9.584, 12.44], [1.845, 1.586, 6.423], [8.181, 8.662, 12.35], [5.596, 4.886, 7.467], [4.27, 3.098, 11.45], [6.028, 10.017, 9.433], [3.397, 1.702, 6.014], [0.315, 9.3, 12.333], [3.217, 5.222, 8.207], [0.969, 8.95, 8.081], [6.674, 5.241, 5.206], [6.107, 7.605, 23.441], [3.733, 5.859, 19.976], [10.063, 5.866, 23.814], [3.889, 8.018, 18.074], [7.64, 9.347, 18.601], [9.011, 4.135, 18.159], [2.005, 9.363, 23.862], [4.81, 9.354, 23.811], [2.323, 4.107, 22.038], [10.104, 4.118, 21.851], [3.596, 9.38, 20.233], [4.68, 0.466, 15.01], [2.005, 5.857, 23.855], [7.579, 0.608, 22.05], [6.105, 0.606, 23.438], [7.251, 9.359, 23.867], [-0.131, 4.178, 19.705], [10.11, 0.61, 21.854], [6.175, 9.314, 20.027], [10.055, 2.37, 23.805], [2.329, 0.608, 22.046], [0.885, 9.3, 19.94], [4.86, 7.6, 21.852], [7.582, 7.612, 22.056], [2.367, 9.301, 18.555], [0.987, 2.322, 19.88], [8.973, 2.384, 20.149], [4.853, 4.104, 21.845], [1.999, 2.362, 23.856], [2.666, 9.642, 16.333], [5.046, 0.51, 19.763], [8.8, 0.645, 18.146], [4.695, 9.695, 16.522], [10.112, 7.624, 21.862], [0.96, 1.501, 12.412], [7.576, 4.114, 22.044], [3.443, 5.857, 22.328], [7.246, 2.359, 23.856], [8.694, 5.862, 22.34], [0.856, 4.111, 23.434], [2.51, 2.311, 18.498], [4.858, 0.601, 21.85], [6.355, 3.918, 17.996], [4.808, 5.85, 23.806], [5.17, 7.43, 19.744], [6.122, 0.093, 17.766], [-0.027, 7.374, 19.819], [6.813, 7.108, 16.291], [4.804, 2.358, 23.803], [2.274, 4.888, 15.738], [4.866, 6.001, 16.683], [0.861, 7.612, 23.444], [0.856, 0.611, 23.439], [1.121, 5.765, 19.53], [3.445, 9.358, 22.333], [7.251, 5.855, 23.865], [8.689, 2.363, 22.331], [1.063, 0.514, 18.04], [10.061, 9.37, 23.825], [3.44, 2.358, 22.326], [3.714, 2.34, 20.179], [6.976, 5.098, 15.689], [1.127, 3.813, 17.832], [7.768, 2.467, 18.481], [9.195, 5.844, 20.275], [6.101, 4.107, 23.433], [-0.253, 0.588, 19.756], [8.698, 9.363, 22.345], [2.33, 7.61, 22.049], [5.126, 4.17, 19.734], [6.24, 2.176, 19.776], [8.83, 9.612, 20.257], [2.681, 5.908, 17.763], [8.082, 8.958, 16.455], [1.084, 7.713, 17.746], [9.861, 8.027, 16.706], [8.973, 6.555, 16.115], [2.408, 2.052, 16.373], [-0.014, 9.562, 15.8], [8.632, 4.381, 16.303], [5.609, 1.696, 14.185], [1.217, 3.543, 15.994], [1.315, 0.456, 16.179], [8.706, 0.597, 15.69], [3.646, 0.519, 18.27], [3.853, 3.885, 18.029], [5.604, 8.359, 15.422], [10.06, 4.195, 15.318], [6.224, 5.77, 19.998], [6.547, 7.629, 18.148], [7.263, 1.169, 14.123], [8.011, 2.596, 16.413], [5.158, 3.209, 15.022], [9.188, 7.962, 18.42], [5.333, 4.312, 16.518]]}, "run_times": ["melt and quench of 2 cells with the learned potential PET-MAD, 64 runs (167 atoms): 3,027 to 7,310 s each on 4 vCPUs (AMD EPYC, Intel Xeon).", "r²SCAN relaxation, 128 runs (167 atoms): 113 to 884 s each on 16 vCPUs (AMD EPYC, Intel Xeon).", "HSE06 single point, 4 runs (167 atoms): 478 to 940 s each on 16 vCPUs (AMD EPYC, Intel Xeon)."]}